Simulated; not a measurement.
{"formula": "MgSnBi2", "space_group": "I-42d", "property": "Mössbauer parameters", "of": {"nucleus": "119Sn"}, "method": {"name": "r²SCAN+rVV10", "program": "dft", "known_error": "In our tests its isomer shifts missed 27 measured ones by 0.12 mm/s on average, and its splittings were typically a quarter off, and too large for tin(II)."}, "notes": ["The parameters are for atoms at rest. Velocities are for the γ ray of 23.87 keV. The splitting has the sign of eQVzz, for the excited level's tabulated quadrupole moment Q of −132 mb (Stone, IAEA, INDC(NDS)-0833, 2021).", "The isomer shift is against CaSnO₃ or SnO₂, from the density at the nucleus by a straight line that is fitted to the measured shifts of 27 sites. How well it ranks similar crystals hasn't been tested.", "Spin–orbit coupling is left out, which can move the gradients at and beside Sn and Bi. In our tests it moved some heavy elements' by next to nothing, and Bi's in Bi₂Se₃ by over half."], "caution": "The crystal's structure or ground state is in some doubt; see the notes after the results.", "values": {"sites": {"Sn": {"isomer_shift_mm_per_s": 2.09, "quadrupole_splitting_mm_per_s": -0.08, "Vzz_1e21_V_per_m2": 0.91, "asymmetry": 0, "Vzz_axis": "along c"}}}, "structure": {"cell": {"a": 6.699, "c": 13.232}, "sites": [["Mg", "4a", 0, 0, 0], ["Sn", "4b", 0, 0, 0.5], ["Bi", "8d", 0.2453, 0.25, 0.125]], "relaxed_in": "r²SCAN+rVV10", "starting_structure": "a calculated one from the Alexandria database"}, "ground_state": {"method": "r²SCAN+rVV10", "program": "dft", "energy_above_hull_meV_per_atom": 99, "magnetic_order": "none"}, "notes_on_the_results": {"notes": ["By Löwdin's projections, Sn's valence shell holds 1.44 s and 2.38 p electrons, of which the p orbital along the axis of Vzz holds 0.79 electrons, and the two across it 0.80 each on average. These counts move charge from anions to cations, so they compare only between sites with like neighbours, and to about 0.03 electron. In our tests an imbalance of under 0.2 electron followed the gradient poorly. In a few test crystals an s electron was worth about +3.6 mm/s of shift, and a p electron −0.4.", "The remaining notes are on the crystal's structure and ground state.", "The ground state's bands, in r²SCAN+rVV10, touch or overlap only slightly, and that functional can close a real gap.", "Spin–orbit coupling takes the ground state's density of states at the Fermi level from 0.00 to 0.03 per eV per atom."]}, "run_times": {"this_property": ["r²SCAN+rVV10 single point with electric field gradients, 2 runs (8 atoms): 13 s (800 k-points) and 20 s (1,600 k-points) on 16 vCPUs (AMD EPYC).", "r²SCAN+rVV10 single point (8 atoms, 288 k-points): 45 s on 4 vCPUs (AMD EPYC).", "Together these used 12 vCPU-minutes."]}}